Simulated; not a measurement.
{"formula": "Mg2InCr3S8", "space_group": "R-3m", "property": "magnetic ground state among collinear orders", "method": {"name": "r²SCAN", "program": "dft", "known_error": "On insulators without a U in our tests, it told rightly whether a magnet has a net moment or is an antiferromagnet in 124 of 135, missed measured ordered moments by 0.4 μB on average, and gave an order to 9 of 22 that really have none. Its competing phases and elements may have used one too. Put on one zero, their energies agreed within 0.13 meV per atom in nine of ten, but about one magnetic run in fifty ended in another state."}, "notes": ["The moments are spins alone, and a site's is that within a sphere whose radius is about 0.4 of its atom's shortest bond.", "A label such as S1 counts that element's sites, in the structure's order."], "caution": "Some of these results are doubtful; see the notes after them.", "values": {"magnetic_order": "antiferromagnetic", "kind_of_order_is_decided_in_this_method": true, "net_moment_μB_per_formula_unit": 0.0, "site_moments_μB": {"Cr": [2.79, -2.79], "S1": [0.08, -0.08], "S2": [0.05, -0.05]}, "list_of_orders": [{"order": "the ground state's order (spins opposed in none of the Cr–Cr pairs at 3.63 Å, none at 6.29 Å and all at 6.39 Å)", "energy_meV_per_magnetic_atom": -6.7}, {"order": "parallel spins", "energy_meV_per_magnetic_atom": 0}, {"order": "spins opposed in 1/3 of the Cr–Cr pairs at 3.63 Å, 2/3 at 6.29 Å and 1/3 at 6.39 Å", "energy_meV_per_magnetic_atom": 8.3}, {"order": "spins opposed in 2/3 of the Cr–Cr pairs at 3.63 Å, 1/3 at 6.29 Å and 2/3 at 6.39 Å", "energy_meV_per_magnetic_atom": 21}]}, "structure": {"cell": {"a": 7.269, "c": 18.119}, "sites": [["Mg", "6c", 0, 0, 0.3748], ["In", "3a", 0, 0, 0], ["Cr", "9d", 0.5, 0, 0.5], ["S", "6c", 0, 0, 0.2376], ["S", "18h", 0.1556, 0.8444, 0.0933]], "relaxed_in": "r²SCAN", "starting_structure": "a calculated one from the Materials Project"}, "ground_state": {"method": "r²SCAN", "program": "dft", "energy_above_hull_meV_per_atom": 18}, "notes_on_the_results": {"notes": ["By their coarse meshes of k-points, the list's energies can be several meV off.", "Spins are parallel out to 6.29 Å, and opposed in all of the Cr–Cr pairs at 6.39 Å and in none at 7.27 Å. The spins form alternating (001) layers, 6.0 Å apart.", "This is the lowest state found from eight collinear starts. The list's distances and energies, per Cr, are from rougher runs with fewer k-points, on the structure relaxed from parallel spins. With the full k-points, and relaxed only where that promised a gain, this state lies 6.7 meV per Cr below parallel spins. Relaxing this order promised next to no gain, so its structure is the one to which the parallel start relaxed. The list leaves out further states, from +22 up.", "Without a U, the gap in r²SCAN of a compound with moments on an open d shell can be several times too narrow."]}}